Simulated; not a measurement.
{"material": "AlAs/Hg₀.₃₇₅Zn₀.₆₂₅S on GaAs(110)", "family": "junctions between semiconductors of different families", "design": {"substrate": "GaAs", "face": "110", "first": "AlAs", "second": "Hg0.375Zn0.625S"}, "junction": "AlAs/Hg₀.₃₇₅Zn₀.₆₂₅S on GaAs(110)", "substrate": "GaAs", "face": "110", "method": "VASP. Each layer is strained to the substrate's lattice and relaxed in r²SCAN+rVV10. Its band edges are HSE06's, plus the shift that spin–orbit coupling gives the valence edge in r²SCAN. A superlattice of the two, relaxed in r²SCAN, lines them up. An alloy's conduction edge is the centre of its lowest unfolded valley. Its valence edge comes from the centre of its cell's three top levels, split again by the standard three-band formula, with its parents' calculated splitting under this strain and the cell's own strength of spin–orbit coupling.", "check_against_measurements": {"summary": "Against 14 measured junctions between families, the barrier for holes missed by 0.38 eV on average and by up to 0.75. Ten have germanium or its tin alloy as one side, six of them from one laboratory, and all ten steps came out too large in size. Only two join a III–V to a II–VI, and both came out about 0.2 eV too small. The other two, with silicon and copper chloride, came out 0.6 eV too small, and silicon-rich layers were left out of these rules after that was seen. Ten were measured on (001), where the offset depends on the interface's make-up, and all were calculated on (110). Barriers for electrons missed by 0.34 on average, their changes were no better than predicting none, and the gaps weren't scored.", "properties": {"barrier for holes": {"bar": "missed, with values 0.38 eV off on average against a bar of 0.34, though its error in a change is 0.17 where predicting no change has 0.49", "least_change_taken_as_resolved": "0.65 eV"}}, "failed": {"barrier for electrons": "an error in a change of 0.34 eV, against a bar of 0.17 and 0.33 for predicting no change"}}, "limits": "The atoms are at rest and the interfaces abrupt. Each layer is taken as coherent and uniform, whether or not it could be grown so. This method's gaps are mostly too small, by up to about 0.3 eV in cubic III–V compounds, 0.5 in cubic II–VI ones and 0.9 in ZnO, so it can close a narrow gap that is really open. Real interfaces between families mix and dope each other, which is left out. Against the centre of the top levels in cells of 256 atoms, in r²SCAN without spin–orbit coupling, an alloy's valence edge was mostly within 0.04 eV, but up to 0.12 too low in alloys of very unlike anions, whose highest, partly localised level lay up to 0.18 above it. The small cell also mixes the valleys, so the conduction edge can lie 0.3 eV above the cell's lowest level, and is then uncertain by about 0.1.", "definition": "A barrier is the step in energy that a carrier meets in passing from the first layer into the second, as the mean of the superlattice's two interfaces. For electrons it is the second layer's conduction edge less the first's, and for holes the first layer's valence edge less the second's.", "barriers_eV": {"HSE06": {"electrons": -0.825, "holes": 0.567}, "HSE06 with spin–orbit coupling": {"electrons": -0.825, "holes": 0.653}}, "alignment_as_calculated": "of type II, with electrons in the second layer and holes in the first, whose edges lie 1.14 eV apart", "first_layer": {"material": "AlAs", "cell": "four atoms", "unstrained_a_by_Vegards_law_A": 5.665, "mean_strain_in_plane_percent": -0.25, "strain_along_growth_axis_percent": 0.19, "mean_tensile_stress_in_plane_GPa": -0.4, "mean_bond_lengths_A": {"Al–As": 2.451}, "band_gap_eV": {"HSE06": 2.063, "HSE06 with spin–orbit coupling": 1.969}, "HSE06_valleys_above_conduction_edge_eV": {"X": [0.01, 0.01, -0.0], "Δ": [0.16, 0.16, 0.15], "L": [0.86, 0.86, 0.82, 0.82], "Γ": [0.85]}, "r2SCAN_splitting_of_top_two_valence_bands_eV": 0.02, "structure_before_relaxing": {"cell_A": [[3.996, 0.0, 0.0], [0.0, 5.651, 0.0], [0.0, 0.0, 4.012]], "symbols": ["Al", "As", "Al", "As"], "positions_A": [[0.0, 0.0, 1.003], [0.0, 1.413, 3.009], [1.998, 2.826, 3.009], [1.998, 4.238, 1.003]]}, "structure_after_relaxing": {"cell_A": [[3.996, 0.0, 0.0], [0.0, 5.651, 0.0], [0.0, 0.0, 4.013]], "symbols": ["Al", "As", "Al", "As"], "positions_A": [[-0.0, 0.001, 1.003], [0.0, 1.411, 3.01], [1.998, 2.827, 3.01], [1.998, 4.237, 1.003]]}}, "second_layer": {"material": "Hg0.375Zn0.625S", "cell": "one special quasirandom structure of 32 atoms", "unstrained_a_by_Vegards_law_A": 5.573, "mean_strain_in_plane_percent": 1.4, "strain_along_growth_axis_percent": -1.69, "mean_tensile_stress_in_plane_GPa": 1.7, "mean_bond_lengths_A": {"Hg–S": 2.551, "Zn–S": 2.354}, "band_gap_eV": {"HSE06": 1.805, "HSE06 with spin–orbit coupling": 1.797}, "HSE06_valleys_above_conduction_edge_eV": {"Γ": [0.0], "L": [1.43, 1.43, 1.66, 1.63], "X": [2.26, 2.26, 2.2], "Δ": [2.34, 2.34, 2.29]}, "splitting_of_top_two_valence_bands_from_its_parents_under_this_strain_eV": 0.094, "small_cells_own_highest_level_above_the_valence_edge_eV": 0.083, "structure_before_relaxing": {"cell_A": [[7.992, 0.0, 0.0], [0.0, 11.302, 0.0], [0.0, 0.0, 7.816]], "symbols": ["Hg", "S", "Hg", "S", "Zn", "S", "Hg", "S", "Hg", "S", "Zn", "S", "Hg", "S", "Zn", "S", "Zn", "S", "Zn", "S", "Zn", "S", "Zn", "S", "Hg", "S", "Zn", "S", "Zn", "S", "Zn", "S"], "positions_A": [[0.0, 0.0, 0.977], [0.0, 1.413, 2.931], [1.998, 2.826, 2.931], [1.998, 4.238, 0.977], [0.0, 0.0, 4.885], [0.0, 1.413, 6.839], [1.998, 2.826, 6.839], [1.998, 4.238, 4.885], [0.0, 5.651, 0.977], [0.0, 7.064, 2.931], [1.998, 8.476, 2.931], [1.998, 9.889, 0.977], [0.0, 5.651, 4.885], [0.0, 7.064, 6.839], [1.998, 8.476, 6.839], [1.998, 9.889, 4.885], [3.996, 0.0, 0.977], [3.996, 1.413, 2.931], [5.994, 2.826, 2.931], [5.994, 4.238, 0.977], [3.996, 0.0, 4.885], [3.996, 1.413, 6.839], [5.994, 2.826, 6.839], [5.994, 4.238, 4.885], [3.996, 5.651, 0.977], [3.996, 7.064, 2.931], [5.994, 8.476, 2.931], [5.994, 9.889, 0.977], [3.996, 5.651, 4.885], [3.996, 7.064, 6.839], [5.994, 8.476, 6.839], [5.994, 9.889, 4.885]]}, "structure_after_relaxing": {"cell_A": [[7.992, 0.0, 0.0], [0.0, 11.302, 0.0], [0.0, 0.0, 7.748]], "symbols": ["Hg", "S", "Hg", "S", "Zn", "S", "Hg", "S", "Hg", "S", "Zn", "S", "Hg", "S", "Zn", "S", "Zn", "S", "Zn", "S", "Zn", "S", "Zn", "S", "Hg", "S", "Zn", "S", "Zn", "S", "Zn", "S"], "positions_A": [[-0.013, -0.116, 0.968], [-0.125, 1.391, 3.034], [2.06, 2.683, 2.956], [1.989, 4.257, 0.969], [-0.035, -0.074, 4.843], [-0.125, 1.391, 6.651], [2.06, 2.683, 6.73], [2.121, 4.413, 4.843], [-0.088, 5.703, 0.968], [-0.003, 7.357, 2.916], [2.035, 8.545, 2.95], [2.148, 9.828, 0.969], [-0.097, 5.646, 4.843], [-0.003, 7.357, 6.769], [2.035, 8.545, 6.736], [1.999, 9.975, 4.843], [4.041, -0.084, 0.969], [4.138, 1.237, 2.91], [5.956, 2.746, 2.94], [5.971, 4.021, 0.969], [4.033, -0.097, 4.843], [4.138, 1.237, 6.776], [5.956, 2.746, 6.746], [5.822, 4.164, 4.843], [4.04, 5.744, 0.968], [4.016, 7.223, 3.042], [5.969, 8.537, 2.949], [5.859, 9.769, 0.969], [4.024, 5.726, 4.843], [4.016, 7.223, 6.643], [5.969, 8.537, 6.737], [6.0, 9.912, 4.843]]}}, "superlattice_before_relaxing": {"cell_A": [[7.992, 0.0, 0.0], [0.0, 11.302, 0.0], [0.0, 0.0, 31.551]], "symbols": ["Al", "As", "Al", "As", "Al", "As", "Al", "As", "Al", "As", "Al", "As", "Al", "As", "Al", "As", "Al", "As", "Al", "As", "Al", "As", "Al", "As", "Al", "As", "Al", "As", "Al", "As", "Al", "As", "Al", "As", "Al", "As", "Al", "As", "Al", "As", "Al", "As", "Al", "As", "Al", "As", "Al", "As", "Al", "As", "Al", "As", "Al", "As", "Al", "As", "Al", "As", "Al", "As", "Al", "As", "Al", "As", "Hg", "S", "Hg", "S", "Zn", "S", "Hg", "S", "Hg", "S", "Zn", "S", "Hg", "S", "Zn", "S", "Zn", "S", "Zn", "S", "Zn", "S", "Zn", "S", "Hg", "S", "Zn", "S", "Zn", "S", "Zn", "S", "Hg", "S", "Hg", "S", "Zn", "S", "Hg", "S", "Hg", "S", "Zn", "S", "Hg", "S", "Zn", "S", "Zn", "S", "Zn", "S", "Zn", "S", "Zn", "S", "Hg", "S", "Zn", "S", "Zn", "S", "Zn", "S"], "positions_A": [[0.0, 0.001, 1.003], [0.0, 1.411, 3.01], [1.998, 2.827, 3.01], [1.998, 4.237, 1.003], [0.0, 0.001, 5.017], [0.0, 1.411, 7.023], [1.998, 2.827, 7.023], [1.998, 4.237, 5.017], [0.0, 0.001, 9.03], [0.0, 1.411, 11.037], [1.998, 2.827, 11.037], [1.998, 4.237, 9.03], [0.0, 0.001, 13.044], [0.0, 1.411, 15.05], [1.998, 2.827, 15.05], [1.998, 4.237, 13.044], [0.0, 5.652, 1.003], [0.0, 7.062, 3.01], [1.998, 8.478, 3.01], [1.998, 9.888, 1.003], [0.0, 5.652, 5.017], [0.0, 7.062, 7.023], [1.998, 8.478, 7.023], [1.998, 9.888, 5.017], [0.0, 5.652, 9.03], [0.0, 7.062, 11.037], [1.998, 8.478, 11.037], [1.998, 9.888, 9.03], [0.0, 5.652, 13.044], [0.0, 7.062, 15.05], [1.998, 8.478, 15.05], [1.998, 9.888, 13.044], [3.996, 0.001, 1.003], [3.996, 1.411, 3.01], [5.994, 2.827, 3.01], [5.994, 4.237, 1.003], [3.996, 0.001, 5.017], [3.996, 1.411, 7.023], [5.994, 2.827, 7.023], [5.994, 4.237, 5.017], [3.996, 0.001, 9.03], [3.996, 1.411, 11.037], [5.994, 2.827, 11.037], [5.994, 4.237, 9.03], [3.996, 0.001, 13.044], [3.996, 1.411, 15.05], [5.994, 2.827, 15.05], [5.994, 4.237, 13.044], [3.996, 5.652, 1.003], [3.996, 7.062, 3.01], [5.994, 8.478, 3.01], [5.994, 9.888, 1.003], [3.996, 5.652, 5.017], [3.996, 7.062, 7.023], [5.994, 8.478, 7.023], [5.994, 9.888, 5.017], [3.996, 5.652, 9.03], [3.996, 7.062, 11.037], [5.994, 8.478, 11.037], [5.994, 9.888, 9.03], [3.996, 5.652, 13.044], [3.996, 7.062, 15.05], [5.994, 8.478, 15.05], [5.994, 9.888, 13.044], [7.978, 11.186, 17.022], [7.866, 1.391, 19.088], [2.06, 2.683, 19.01], [1.989, 4.257, 17.022], [7.957, 11.228, 20.896], [7.866, 1.391, 22.705], [2.06, 2.683, 22.783], [2.121, 4.413, 20.896], [7.903, 5.703, 17.022], [7.989, 7.357, 18.97], [2.035, 8.545, 19.003], [2.148, 9.828, 17.022], [7.894, 5.646, 20.896], [7.989, 7.357, 22.823], [2.035, 8.545, 22.79], [1.999, 9.975, 20.896], [4.041, 11.218, 17.023], [4.138, 1.237, 18.964], [5.956, 2.746, 18.993], [5.971, 4.021, 17.022], [4.033, 11.205, 20.897], [4.138, 1.237, 22.83], [5.956, 2.746, 22.8], [5.822, 4.164, 20.896], [4.04, 5.744, 17.022], [4.016, 7.223, 19.096], [5.969, 8.537, 19.002], [5.859, 9.769, 17.022], [4.024, 5.726, 20.896], [4.016, 7.223, 22.697], [5.969, 8.537, 22.791], [6.0, 9.912, 20.896], [7.978, 11.186, 24.771], [7.866, 1.391, 26.837], [2.06, 2.683, 26.758], [1.989, 4.257, 24.771], [7.957, 11.228, 28.645], [7.866, 1.391, 30.453], [2.06, 2.683, 30.532], [2.121, 4.413, 28.645], [7.903, 5.703, 24.771], [7.989, 7.357, 26.719], [2.035, 8.545, 26.752], [2.148, 9.828, 24.771], [7.894, 5.646, 28.645], [7.989, 7.357, 30.571], [2.035, 8.545, 30.538], [1.999, 9.975, 28.645], [4.041, 11.218, 24.771], [4.138, 1.237, 26.712], [5.956, 2.746, 26.742], [5.971, 4.021, 24.771], [4.033, 11.205, 28.645], [4.138, 1.237, 30.578], [5.956, 2.746, 30.548], [5.822, 4.164, 28.645], [4.04, 5.744, 24.771], [4.016, 7.223, 26.844], [5.969, 8.537, 26.751], [5.859, 9.769, 24.771], [4.024, 5.726, 28.645], [4.016, 7.223, 30.445], [5.969, 8.537, 30.539], [6.0, 9.912, 28.645]]}, "superlattice_after_relaxing": {"cell_A": [[7.992, 0.0, 0.0], [0.0, 11.302, 0.0], [0.0, 0.0, 31.551]], "symbols": ["Al", "As", "Al", "As", "Al", "As", "Al", "As", "Al", "As", "Al", "As", "Al", "As", "Al", "As", "Al", "As", "Al", "As", "Al", "As", "Al", "As", "Al", "As", "Al", "As", "Al", "As", "Al", "As", "Al", "As", "Al", "As", "Al", "As", "Al", "As", "Al", "As", "Al", "As", "Al", "As", "Al", "As", "Al", "As", "Al", "As", "Al", "As", "Al", "As", "Al", "As", "Al", "As", "Al", "As", "Al", "As", "Hg", "S", "Hg", "S", "Zn", "S", "Hg", "S", "Hg", "S", "Zn", "S", "Hg", "S", "Zn", "S", "Zn", "S", "Zn", "S", "Zn", "S", "Zn", "S", "Hg", "S", "Zn", "S", "Zn", "S", "Zn", "S", "Hg", "S", "Hg", "S", "Zn", "S", "Hg", "S", "Hg", "S", "Zn", "S", "Hg", "S", "Zn", "S", "Zn", "S", "Zn", "S", "Zn", "S", "Zn", "S", "Hg", "S", "Zn", "S", "Zn", "S", "Zn", "S"], "positions_A": [[-0.023, 0.061, 0.97], [-0.003, 1.544, 2.938], [1.996, 2.959, 3.048], [1.992, 4.498, 1.166], [0.003, 0.147, 4.962], [0.002, 1.547, 6.976], [2.001, 2.957, 7.034], [1.999, 4.366, 5.044], [0.001, 0.135, 8.973], [0.003, 1.558, 10.961], [2.001, 2.969, 11.022], [2.001, 4.38, 9.022], [0.004, 0.134, 12.941], [0.006, 1.608, 14.865], [2.056, 2.903, 15.031], [2.009, 4.36, 13.046], [-0.055, 5.805, 1.003], [-0.01, 7.205, 3.008], [1.998, 8.621, 2.983], [1.999, 9.991, 0.965], [-0.0, 5.78, 4.997], [0.0, 7.205, 6.99], [2.001, 8.621, 7.003], [2.0, 10.028, 4.994], [0.0, 5.789, 8.984], [0.001, 7.187, 10.989], [1.999, 8.608, 11.033], [2.0, 10.021, 9.021], [0.002, 5.773, 12.984], [0.005, 7.299, 14.879], [2.026, 8.635, 15.064], [2.007, 10.037, 13.041], [4.012, 0.059, 0.975], [3.999, 1.55, 2.94], [5.996, 2.978, 2.964], [5.997, 4.317, 0.911], [3.994, 0.151, 4.969], [3.996, 1.543, 6.995], [5.994, 2.959, 7.007], [5.994, 4.362, 4.994], [3.999, 0.136, 9.004], [3.999, 1.558, 11.006], [5.997, 2.972, 11.044], [5.996, 4.371, 9.02], [3.998, 0.16, 13.014], [3.997, 1.431, 15.092], [5.945, 2.888, 15.105], [5.99, 4.353, 13.097], [4.048, 5.787, 0.975], [4.005, 7.203, 2.977], [5.992, 8.625, 3.037], [5.988, 9.955, 1.013], [3.997, 5.781, 4.976], [3.999, 7.202, 6.974], [5.994, 8.621, 7.012], [5.993, 10.044, 5.022], [4.0, 5.79, 8.971], [4.001, 7.199, 10.968], [5.999, 8.61, 11.028], [5.997, 10.022, 9.023], [4.001, 5.769, 12.943], [4.002, 7.249, 14.863], [5.978, 8.629, 15.025], [5.991, 10.045, 13.025], [7.984, 11.331, 16.828], [7.857, 1.217, 19.132], [2.043, 2.5, 18.967], [1.998, 4.085, 16.951], [7.955, 11.058, 20.933], [7.865, 1.222, 22.747], [2.049, 2.548, 22.766], [2.121, 4.242, 20.851], [7.93, 5.699, 16.829], [7.991, 7.183, 18.968], [2.027, 8.372, 19.043], [2.117, 9.741, 17.071], [7.897, 5.487, 20.895], [7.989, 7.182, 22.847], [2.033, 8.378, 22.811], [2.0, 9.809, 20.924], [4.023, 11.189, 16.983], [4.138, 1.08, 19.012], [5.958, 2.575, 19.053], [5.987, 3.957, 17.13], [4.032, 11.048, 20.935], [4.127, 1.082, 22.862], [5.954, 2.583, 22.825], [5.82, 4.009, 20.934], [4.035, 5.74, 16.888], [4.011, 7.063, 19.111], [5.973, 8.367, 19.006], [5.89, 9.713, 17.033], [4.021, 5.572, 20.913], [4.01, 7.045, 22.738], [5.967, 8.363, 22.806], [5.995, 9.74, 20.91], [7.976, 11.035, 24.828], [7.863, 1.223, 26.916], [2.062, 2.514, 26.789], [1.981, 4.084, 24.791], [7.958, 11.075, 28.737], [7.878, 1.273, 30.57], [2.017, 2.818, 30.839], [2.134, 4.244, 28.662], [7.904, 5.554, 24.815], [7.989, 7.206, 26.776], [2.035, 8.4, 26.778], [2.143, 9.663, 24.792], [7.919, 5.473, 28.675], [7.99, 7.142, 30.694], [2.021, 8.477, 30.63], [1.999, 9.812, 28.668], [4.037, 11.049, 24.792], [4.139, 1.065, 26.736], [5.953, 2.581, 26.75], [5.972, 3.863, 24.792], [4.03, 11.06, 28.685], [4.098, 1.232, 30.547], [5.964, 2.736, 30.594], [5.828, 4.03, 28.612], [4.027, 5.582, 24.834], [4.016, 7.078, 26.911], [5.969, 8.394, 26.786], [5.859, 9.601, 24.792], [4.02, 5.576, 28.702], [4.007, 7.049, 30.592], [5.977, 8.464, 30.665], [5.997, 9.746, 28.697]]}, "run_times": ["r²SCAN+rVV10 relaxation of a strained layer in VASP, 2 runs (4 to 32 atoms): 49 to 3,035 s each on 16 vCPUs (AMD EPYC, Intel Xeon).", "r²SCAN and HSE06 levels of a strained layer in VASP, 2 runs (4 to 32 atoms): 58 to 1,287 s each on 16 vCPUs (AMD EPYC).", "r²SCAN levels of a strained layer, without and with spin–orbit coupling, in VASP, 2 runs (4 to 32 atoms): 23 to 397 s each on 16 vCPUs (AMD EPYC).", "r²SCAN relaxation of the superlattice in VASP (128 atoms): 1,559 s on 60 vCPUs (Intel Xeon)."]}